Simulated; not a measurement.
{"formula": "Na2ZnSi3O8", "space_group": "P2_1", "property": "dielectric response", "method": {"name": "r²SCAN perturbation theory, at 0 K", "program": "dft", "known_error": "In our tests against measurements, in r²SCAN, electronic permittivities of main-group and closed-shell compounds were typically 4% too high (65 crystals), and static ones under 20 were 4% off (85, mostly measured at room temperature)."}, "notes": ["The indices and the reflectance, at normal incidence, hold well below the gap and above the vibrations, and the polarisability is by Clausius and Mossotti's relation. A single permittivity is a mean over directions, and the single index and the reflectance follow from the mean electronic permittivity. The principal indices are listed lowest first, and the birefringence is their spread.", "Tensors have x along a and y in the plane of a and b, and a Born tensor is that of the atom at its site's listed position, with a row for each direction of the field. An element's sites are numbered in the structure's order.", "The listed frequencies are harmonic, at Γ and transverse, with each degenerate set given once. Stability away from Γ wasn't calculated.", "The static permittivity is for a cell that keeps its shape, so it leaves out any part from a piezoelectric strain.", "The remaining notes are on the crystal's structure and ground state.", "The gap in r²SCAN is typically 20 to 30% too narrow, by our tests."], "values": {"static_permittivity": 6.63, "electronic_permittivity": 2.48, "ionic_permittivity": 4.15, "refractive_index": 1.57, "principal_refractive_indices": [1.561, 1.578, 1.585], "birefringence": 0.024, "reflectance_below_the_gap": 0.05, "electronic_polarisability_Å3_per_formula_unit": 14.0, "static_permittivity_tensor": [[6.26, 0, -0.51], [0, 6.93, 0], [-0.51, 0, 6.69]], "electronic_permittivity_tensor": [[2.48, 0, -0.04], [0, 2.49, 0], [-0.04, 0, 2.47]], "born_charges_e": [{"site": "Na1", "mean": 1.14, "tensor": [[1.15, 0.09, 0.07], [0.08, 1.07, -0.02], [0.07, -0.05, 1.19]]}, {"site": "Na2", "mean": 1.09, "tensor": [[1.06, -0.05, 0.03], [-0.01, 1.13, 0.02], [0, 0.05, 1.08]]}, {"site": "Zn", "mean": 1.98, "tensor": [[1.95, 0.01, -0.09], [0.19, 1.98, 0], [-0.15, 0.11, 2.01]]}, {"site": "Si1", "mean": 3.14, "tensor": [[3.27, 0.04, -0.12], [-0.28, 3.24, 0.12], [-0.1, -0.03, 2.92]]}, {"site": "Si2", "mean": 3.09, "tensor": [[3.21, 0.38, -0.32], [-0.28, 3.08, 0.08], [0.09, 0.1, 2.98]]}, {"site": "Si3", "mean": 2.98, "tensor": [[2.83, 0.07, -0.01], [0.11, 3.04, -0.3], [-0.28, 0.3, 3.07]]}, {"site": "O1", "mean": -1.75, "tensor": [[-1.51, 0.34, 0.09], [0.56, -2.53, -0.37], [0.02, -0.27, -1.22]]}, {"site": "O2", "mean": -1.74, "tensor": [[-2.01, -0.42, 0.61], [-0.4, -1.53, 0.48], [0.59, 0.41, -1.67]]}, {"site": "O3", "mean": -1.71, "tensor": [[-2.33, -0.65, 0.29], [-0.56, -1.64, 0.28], [0.15, 0.21, -1.16]]}, {"site": "O4", "mean": -1.63, "tensor": [[-1.64, -0.03, -0.51], [0.03, -1.24, -0.03], [-0.5, 0.01, -2.01]]}, {"site": "O5", "mean": -1.62, "tensor": [[-1.58, 0.26, 0.41], [0.33, -1.53, -0.29], [0.31, -0.16, -1.77]]}, {"site": "O6", "mean": -1.63, "tensor": [[-1.28, -0.16, -0.01], [-0.19, -2.11, 0.38], [0, 0.25, -1.51]]}, {"site": "O7", "mean": -1.64, "tensor": [[-1.39, 0.27, 0.3], [0.29, -1.75, -0.22], [0.51, -0.42, -1.78]]}, {"site": "O8", "mean": -1.7, "tensor": [[-1.74, 0, -0.74], [0.09, -1.22, 0.07], [-0.71, 0.11, -2.14]]}], "infrared_active_frequencies_cm-1": [78, 83, 86, 104, 117, 118, 128, 138, 140, 144, 149, 149, 150, 158, 163, 167, 171, 175, 180, 186, 189, 193, 199, 201, 202, 213, 219, 228, 238, 239, 243, 278, 286, 310, 326, 329, 337, 351, 361, 364, 375, 392, 404, 405, 417, 431, 440, 447, 449, 459, 475, 508, 510, 523, 523, 548, 566, 612, 626, 674, 708, 731, 751, 779, 796, 932, 948, 961, 965, 969, 1002, 1007, 1009, 1028, 1039, 1052, 1058, 1059, 1069, 1084, 1093], "permittivity_that_each_adds": [0.31, 0.13, 0.29, 0.01, 0.07, 0.11, 0.0, 0.11, 0.0, 0.11, 0.07, 0.0, 0.22, 0.06, 0.16, 0.19, 0.04, 0.16, 0.02, 0.09, 0.06, 0.03, 0.02, 0.03, 0.18, 0.03, 0.0, 0.03, 0.07, 0.16, 0.02, 0.0, 0.0, 0.01, 0.05, 0.02, 0.01, 0.03, 0.03, 0.02, 0.02, 0.01, 0.02, 0.01, 0.0, 0.02, 0.02, 0.0, 0.16, 0.05, 0.08, 0.03, 0.05, 0.0, 0.08, 0.02, 0.01, 0.0, 0.01, 0.04, 0.02, 0.01, 0.0, 0.02, 0.0, 0.06, 0.02, 0.02, 0.12, 0.06, 0.04, 0.04, 0.02, 0.01, 0.0, 0.0, 0.0, 0.01, 0.03, 0.0, 0.06], "other_optical_frequencies_cm-1": [], "highest_polar_longitudinal_frequency_cm-1": 1167}, "structure": {"cell": {"a": 6.39, "b": 8.585, "c": 6.645, "beta": 103.78}, "sites": [["Na", "2a", 0.0895, 0, 0.4703], ["Na", "2a", 0.3309, 0.4392, 0.2181], ["Zn", "2a", 0.4662, 0.6284, 0.6056], ["Si", "2a", 0.0898, 0.1351, 0.9877], ["Si", "2a", 0.2528, 0.8174, 0.8956], ["Si", "2a", 0.3512, 0.3004, 0.7329], ["O", "2a", 0.0788, 0.9603, 0.8857], ["O", "2a", 0.1311, 0.2592, 0.8143], ["O", "2a", 0.1579, 0.6646, 0.9921], ["O", "2a", 0.2499, 0.1509, 0.2082], ["O", "2a", 0.2852, 0.7932, 0.6677], ["O", "2a", 0.2918, 0.4407, 0.5695], ["O", "2a", 0.4348, 0.1433, 0.6493], ["O", "2a", 0.4785, 0.8652, 0.0553]], "relaxed_in": "r²SCAN", "starting_structure": "a measured one from the Crystallography Open Database"}, "ground_state": {"method": "r²SCAN", "program": "dft", "energy_above_hull_meV_per_atom": 0, "magnetic_order": "none"}, "notes_on_the_results": {"notes": ["Of the 4.15 that the ions add to the mean permittivity, 0.31 comes from the vibration at 78 cm⁻¹ (kinetic energy 61% Na, 20% O and 16% Zn). The polar vibrations' mean frequency, weighted by what each adds and taken over inverse squares, is 147 cm⁻¹.", "The lowest optical vibration's kinetic energy is 61% Na, 20% O and 16% Zn, and the highest one's 65% O and 35% Si."]}, "run_times": {"this_property": ["r²SCAN DFPT Γ-point phonons, permittivity and Born charges with their ground state (28 atoms, 36 k-points, further k-points of its own for the field's response): 51 s on 16 vCPUs (AMD EPYC)."]}}